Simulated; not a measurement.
{"formula": "YMg2Pd5", "space_group": "I4/mmm", "property": "Bader charges", "method": {"name": "r²SCAN, with Bader's analysis of the density", "program": "our DFT code", "known_error": "In our tests on over 100 crystals, our DFT code's and VASP's mean charges of an element differed by 0.01 e in the median, and by about 0.3 e at most, in perchlorates, where our DFT code's match a calculation with all the electrons."}, "notes": ["Sites are numbered by element in the order of the structure's list, and are given only where an element's atoms differ by 0.05 e or more.", "A Bader charge is not an oxidation state: in a salt it's usually smaller, and in an alloy it also counts how the atoms share the space.", "Our own script averages the atoms' charges, and gives any maximum of the density on a bond between two like atoms of a non-metal or metalloid to those atoms.", "Electrons between the atoms, as in an electride, count as an atom's unless the density has a maximum there."], "structure": {"cell": {"a": 4.199, "c": 14.925}, "sites": [["Y", "2a", 0, 0, 0], ["Mg", "4e", 0, 0, 0.2519], ["Pd", "2b", 0, 0, 0.5], ["Pd", "8g", 0, 0.5, 0.1358]], "relaxed_in": "r²SCAN", "starting_structure": "a calculated one from the Alexandria database"}, "values": {"mean_charges_e": {"Y": 1.75, "Mg": 1.58, "Pd": -0.98}, "charges_of_unlike_sites_e": {"Pd1": -0.57, "Pd2": -1.08}, "mean_basin_volumes_Å3": {"Y": 13.5, "Mg": 5.4, "Pd": 21.4}}, "ground_state": {"method": "r²SCAN", "program": "our DFT code", "energy_above_hull_meV_per_atom": 24, "magnetic_order": "none"}, "run_times": {"this_property": ["Our DFT code, r²SCAN single point with Bader charges (8 atoms, 800 k-points): 24 s on 4 vCPUs (AMD EPYC)."]}}